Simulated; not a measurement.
{"formula": "Mn2VO4", "space_group": "P1", "property": "orbital make-up of the electronic states", "method": {"name": "r²SCAN+U (U = 1.7 eV on Mn and 1 eV on V), with Löwdin's projections of the states", "program": "our DFT code", "known_error": "In our tests on eleven compounds of Cr to Ni, VASP's U, which acts on other orbitals than our DFT code's, gave the d states 1 to 9 points more of the valence edge, in one made the lowest empty state another band's, and moved the d states' centre up by up to 0.4 eV and the anion's p down by up to 0.6 in the five where those were compared, while another choice of orbitals often changes a share by 10 to 60% of itself."}, "notes": ["Our DFT code projects the states on free atoms' orbitals, made orthogonal by Löwdin's method, and our own script averages over energy, so counts and shares are approximate.", "A shell's centre is the mean energy of the middle 80% of its filled states, over all its element's atoms, and its marks are the means around their 10% and 90% points. Its count includes its share of the bonds, so a formally empty shell has one too.", "What a shell has below the lowest energy that is counted, as in the 2s bands of N, O and F, is left out, so its count can be short.", "Energies are from the valence-band top, and states are counted down to −12 eV. A shell may have gaps between its marks, so its centre is a mean and needn't be a level. Weight in a distant band can pull a mark far out, and the centre too.", "The U lowers the filled states of the shell that it acts on and raises the empty ones, so these figures depend on its size.", "The shares of the highest filled and the lowest empty state are means over any states that are degenerate with them. Those within 0.3 eV can differ, since a flatter band nearby can outweigh that state.", "The rest of the states lies in shells that aren't named, such as most elements' outer s, or in no orbital, as between the atoms. Most metals' empty p shells aren't projected on, so their neighbours' counts and shares take in part of that weight.", "The remaining notes are on the crystal's structure and ground state.", "In our tests on oxides, the gap in r²SCAN with a U missed measured ones by 0.5 eV on average, and was about as often too wide as too narrow.", "r²SCAN+U can choose the wrong magnetic order, or give one to a crystal that really has none."], "caution": "The crystal's structure or ground state is in some doubt; see the notes after the results.", "structure": {"cell": {"a": 6.101, "b": 6.11, "c": 17.065, "alpha": 89.96, "beta": 90.37, "gamma": 90.8}, "sites": [["Mn", "1a", 0, 0, 0], ["Mn", "1a", 0.0078, 0.2458, 0.1889], ["Mn", "1a", 0.2443, 0.7531, 0.624], ["Mn", "1a", 0.2481, 0.2502, 0.3734], ["Mn", "1a", 0.2459, 0.2543, 0.874], ["Mn", "1a", 0.4909, 0.258, 0.0651], ["Mn", "1a", 0.5016, 0.7436, 0.4334], ["Mn", "1a", 0.5014, 0.4964, 0.25], ["Mn", "1a", 0.5049, 0.7418, 0.9382], ["Mn", "1a", 0.4991, 0.5028, 0.749], ["Mn", "1a", 0.7455, 0.7545, 0.622], ["Mn", "1a", 0.7448, 0.7488, 0.1253], ["Mn", "1a", 0.9865, 0.7534, 0.3161], ["Mn", "1a", 0.9975, 0.0039, 0.5011], ["Mn", "1a", 0.9945, 0.7616, 0.8116], ["Mn", "1a", 0.9979, 0.2409, 0.6858], ["V", "1a", 0.2398, 0.7536, 0.1281], ["V", "1a", 0.4991, 0.9986, 0.2496], ["V", "1a", 0.4901, 0.258, 0.5631], ["V", "1a", 0.5017, 0.005, 0.7532], ["V", "1a", 0.7404, 0.2436, 0.3763], ["V", "1a", 0.75, 0.2558, 0.8765], ["V", "1a", 0.9952, 0.5147, 0.5003], ["V", "1a", 1.0008, 0.5013, 1.0015], ["O", "1a", 0.0163, 0.5154, 0.1168], ["O", "1a", 0.0225, 0.9627, 0.122], ["O", "1a", 0.2095, 0.2769, 0.9969], ["O", "1a", 0.2196, 0.7303, 0.4968], ["O", "1a", 0.237, 0.7307, 0.0095], ["O", "1a", 0.2293, 0.2556, 0.5031], ["O", "1a", 0.2486, 0.7652, 0.2423], ["O", "1a", 0.2745, 0.7678, 0.7473], ["O", "1a", 0.2944, 0.2488, 0.2514], ["O", "1a", 0.2869, 0.2199, 0.7502], ["O", "1a", 0.472, 0.5317, 0.1349], ["O", "1a", 0.4796, 0.9787, 0.1322], ["O", "1a", 0.4916, 0.5048, 0.6201], ["O", "1a", 0.4999, 0.013, 0.6233], ["O", "1a", 0.5092, 0.0195, 0.3668], ["O", "1a", 0.5175, 0.0148, 0.8667], ["O", "1a", 0.5232, 0.4602, 0.8722], ["O", "1a", 0.5192, 0.4724, 0.3645], ["O", "1a", 0.7038, 0.7499, 0.2499], ["O", "1a", 0.7122, 0.7841, 0.7422], ["O", "1a", 0.7427, 0.2337, 0.2572], ["O", "1a", 0.7359, 0.2666, 0.4995], ["O", "1a", 0.7341, 0.2382, 0.7594], ["O", "1a", 0.7627, 0.2698, 0.993], ["O", "1a", 0.7859, 0.7482, 0.4987], ["O", "1a", 0.7896, 0.7239, 0.0027], ["O", "1a", 0.9781, 0.0296, 0.3884], ["O", "1a", 0.9711, 0.0423, 0.878], ["O", "1a", 0.9834, 0.4775, 0.3902], ["O", "1a", 0.9798, 0.4882, 0.8826], ["O", "1a", 0.9888, 0.5025, 0.6091], ["O", "1a", 0.9987, 0.9828, 0.6125]], "relaxed_in": "r²SCAN+U (U = 1.7 eV on Mn and 1 eV on V)", "starting_structure": "a calculated one from the Materials Project"}, "values": {"filled_shells": {"Mn 3d": {"electrons_per_atom": 5.1, "centre_eV": -3.5, "lower_mark_eV": -6.1, "upper_mark_eV": -1.3}, "V 3d": {"electrons_per_atom": 3.0, "centre_eV": -3.68, "lower_mark_eV": -6.6, "upper_mark_eV": -0.5}, "O 2p": {"electrons_per_atom": 5.1, "centre_eV": -4.77, "lower_mark_eV": -6.6, "upper_mark_eV": -2.2}}, "shares_within_0.3_eV_of_the_valence_band_top_percent": {"V 3d": 56, "O 2p": 27, "Mn 3d": 14, "the rest": 3}, "shares_within_0.3_eV_of_the_conduction_band_bottom_percent": {"V 3d": 66, "O 2p": 20, "Mn 3d": 10, "the rest": 4}, "shares_of_the_highest_filled_state_percent": {"V 3d": 62, "O 2p": 26, "Mn 3d": 10, "the rest": 2}, "shares_of_the_lowest_empty_state_percent": {"V 3d": 39, "Mn 3d": 29, "O 2p": 25, "the rest": 7}, "other_spins_edge_below_the_valence_band_top_eV": 1.18, "other_spins_edge_above_the_conduction_band_bottom_eV": 0.94, "top_and_bottom_have_opposite_spins": false}, "ground_state": {"method": "r²SCAN+U", "program": "our DFT code", "energy_above_hull_meV_per_atom": 29, "magnetic_order": "ferrimagnetic"}, "notes_on_the_results": {"notes": ["The remaining notes are on the crystal's structure and ground state.", "Another structure of this formula, one built by analogy in space group C2/c, lies 20 meV per atom below the crystal.", "The electrons with a U may settle in several states, and this is the lowest that a search found in this cell."]}, "run_times": {"this_property": ["Our DFT code, r²SCAN+U single point with density of states (56 atoms, 75 k-points, 324-point k-mesh for the density of states, spin-polarised): 45 min on 16 vCPUs (Intel Xeon)."]}}